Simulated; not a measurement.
{"formula": "Ta6WAl", "space_group": "Pm-3", "property": "optical response and colour of a metal", "method": {"name": "r²SCAN", "program": "dft", "known_error": "In our tests on 21 metals, its reflectance near 633 nm missed the measured one by 4 percentage points in the median, but by 19 to 28 in copper, TiN and AuAl₂, and in an earlier test by 38 in VN."}, "notes": ["The spectrum is that of independent particles, without local fields or spin–orbit coupling. The free electrons' damping isn't calculated, but taken as 0.1 eV. The transitions between bands are smeared by 0.1 eV, and their lifetimes, which would smooth peaks and dips, are left out.", "A reflectance is a flat surface's at normal incidence, and the colour is that of its mirror reflection in daylight. They and ε are means over polarisations. The film is free-standing and has that mean ε, and the sunlight is AM1.5G. The sphere is far smaller than the wavelength, and a value for a range is a mean over photon energy.", "The lowest plasmon is taken as the first energy at which ε₁ rises through zero with an ε₂ under 2, or under 5 if that zero is sharp. The strongest peak of energy loss can lie far higher. Over 8 eV ε₁ often grazes zero, so the plasmon can be many eV wide, and another zero could have counted. Its energy hasn't been tested against measurement."], "values": {"unscreened_plasma_energy_of_free_electrons_eV": 3.15, "lowest_plasmon_eV": 21.53, "interband_onset_eV": null, "reflectance_percent": {"450 nm": 55, "550 nm": 58, "633 nm": 63, "650 nm": 64}, "permittivity_at_633_nm": {"ε1": -6.7, "ε2": 26}, "interband_ε2": {"0.5 eV": 107, "0.75 eV": 87, "1 eV": 75, "1.25 eV": 48, "1.5 eV": 39, "2 eV": 26, "3 eV": 18, "5 eV": 11}, "plasmonic_quality_−ε1/ε2_at_633_nm": 0.26, "colour_CIELAB": {"L*": 81, "a*": 2, "b*": 3, "C*": 4}, "sunlight_absorbed_by_an_opaque_piece_percent": 35, "daylight_through_a_10_nm_film_percent": 19, "absorption_of_a_small_sphere_in_water_um2_per_um3": {"400 to 700 nm": 13, "700 to 1350 nm": 3.3}, "mean_interband_ε2_from_800_to_2500_nm": 68}, "structure": {"cell": {"a": 5.194}, "sites": [["Ta", "6f", 0.2467, 0, 0.5], ["W", "1a", 0, 0, 0], ["Al", "1b", 0.5, 0.5, 0.5]], "relaxed_in": "r²SCAN", "starting_structure": "a calculated one from the Alexandria database"}, "ground_state": {"method": "r²SCAN", "program": "dft", "energy_above_hull_meV_per_atom": 40, "magnetic_order": "none"}, "notes_on_the_results": {"notes": ["The mean ε₁ first rises through zero at 0.57 eV, but with an ε₂ of 102 that is too damped to count as a plasmon. The lowest zero that is sharp, or has little loss, is the plasmon at 21.53 eV.", "Up to 8 eV, the mean ε₂ of the transitions between bands has a local peak of 11 at 7.0 eV. It is already over 1 at 0.3 eV, the lowest energy that is looked at, so no onset is given. A clear window, in which it stays under 1 just above the plasmon, is looked for only where the plasmon lies under 5 eV.", "The absorption of a small sphere of it in water has no strong, clear peak between 0.5 and 5 eV, but rises to 45 μm² per μm³ by 5 eV. The sphere's plasmon needs ε₁ near −3.5 and a small ε₂."]}, "run_times": {"this_property": ["r²SCAN single point with independent-particle optics (8 atoms, 432 k-points, 126 bands, k·p interpolation between the k-points): 45 s on 4 vCPUs (AMD EPYC)."]}}